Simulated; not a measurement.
{"material": "amorphous Si₇₈Mg₂₂ oxynitride with 78% N", "nominal_atomic_percent": {"Mg": 9.65, "N": 43.8, "O": 12.35, "Si": 34.2}, "how_its_cells_were_made": "The learned potential PET-MAD-S 1.6 cooled 6 melts of about 100 atoms (starting temperature 3700 to 3900 K) at 81 to 87 K/ps, with its pressure corrected to DFT's, to 45% of their starting temperature, and then to 300 K in a few ps. VASP, in r²SCAN+rVV10 without spin, then relaxed each glass's atoms and volume at 0 K. Springs kept the hot anions from pairing. So fast a quench leaves more disorder than a real glass has, and the composition may really crystallise or unmix.", "cell": "Number 5 of 6. One cell's values scatter about the glass's.", "atoms_in_the_cell": {"Mg": 9, "N": 44, "O": 13, "Si": 35}, "structure": {"method": "A learned potential's quench, last relaxed in r²SCAN+rVV10 by our DFT code.", "cubic_cell_side_angstrom": 10.47, "positions_angstrom": {"Mg": [[2.56, 6.26, 1.69], [6.28, 8.52, 4.95], [2.21, 0.44, 8.4], [4.6, 1.86, 7.54], [5.27, 4.03, 2.54], [6.86, 6.02, 0.58], [7.05, 5.52, 7.29], [0.58, 8.61, 3.03], [2.74, 4.71, 7.79]], "N": [[7.87, 9.21, 8.57], [1.81, 10.31, 2.76], [8.93, 3.63, 8.67], [0.1, 6.86, 4.77], [1.35, 6.27, 0.12], [1.35, 4.83, 2.87], [1.39, 0.78, 0.11], [10.44, 3.45, 6.23], [10.07, 6.95, 2.19], [4.43, 8.08, 6.16], [3.78, 3.81, 3.81], [6.24, 2.94, 8.76], [7.97, 0.14, 2.47], [10.14, 0.02, 4.34], [5.29, 2.31, 5.67], [4.74, 6.65, 0.54], [9.17, 0.35, 10.41], [6.23, 5.9, 2.54], [3.68, 10.39, 7.01], [2.87, 3.06, 6.56], [7.67, 3.61, 6.36], [0.21, 3.59, 0.19], [9.01, 4.92, 4.13], [7.48, 8.18, 0.66], [3.86, 1.29, 9.56], [4.03, 10.2, 1.3], [7.92, 2.62, 0.68], [2.51, 2.4, 1.59], [9.6, 9.2, 6.75], [3.58, 7.64, 2.8], [2.87, 4.01, 9.79], [6.65, 6.71, 8.97], [4.75, 8.93, 9.17], [2.52, 6.03, 5.99], [6.41, 0.56, 10.33], [9.12, 5.84, 7.01], [7.99, 1.04, 7.77], [5.85, 8.72, 2.76], [8.25, 2.09, 4.51], [10.23, 1.7, 2.12], [9.55, 7.48, 9.49], [1.43, 2.28, 4.22], [1.71, 8.93, 5.48], [7.42, 6.75, 5.04]], "O": [[4.09, 6.41, 8.21], [7.72, 9.98, 5.16], [6.29, 9.54, 6.8], [8.55, 5.24, 0.45], [1.03, 0.92, 6.57], [6.56, 4.01, 4.03], [4.07, 10.0, 4.26], [0.47, 8.8, 0.85], [0.87, 4.79, 8.38], [5.12, 2.96, 0.81], [0.92, 7.4, 7.46], [0.67, 9.57, 8.82], [4.9, 5.05, 6.18]], "Si": [[5.02, 7.15, 9.42], [1.34, 4.73, 9.99], [0.86, 2.26, 0.9], [4.13, 9.25, 2.8], [7.14, 9.27, 1.79], [6.75, 2.8, 5.16], [0.03, 5.77, 3.3], [4.77, 10.39, 10.18], [1.36, 7.2, 5.9], [4.01, 6.46, 6.5], [10.25, 8.29, 8.13], [9.06, 6.34, 5.44], [3.34, 9.44, 5.62], [3.59, 2.72, 0.05], [2.25, 3.48, 3.24], [7.69, 2.74, 7.87], [9.07, 3.46, 5.22], [2.54, 0.53, 1.44], [6.4, 2.35, 10.33], [7.25, 5.53, 3.85], [1.4, 2.48, 5.93], [5.11, 7.14, 2.13], [8.49, 0.46, 4.12], [10.45, 7.16, 0.53], [8.76, 1.25, 1.36], [7.86, 7.83, 9.51], [0.73, 0.98, 3.38], [4.15, 3.57, 5.45], [4.85, 9.23, 7.47], [0.36, 9.99, 5.85], [7.84, 0.21, 9.32], [9.95, 4.5, 7.59], [7.95, 9.92, 6.96], [8.98, 3.83, 10.38], [0.21, 10.05, 10.32]]}}, "density": {"method": "The volume that VASP's r²SCAN+rVV10 gave after the learned potential's quench.", "known_error": "It was 4% from the measured density (root mean square) in 45 oxide glasses and dense films.", "g_per_cm3": 2.93}, "thermal_conductivity": {"method": "Calculated by the harmonic theory of Allen and Feldman, in r²SCAN+rVV10 without spin, by our plane-wave PAW DFT code. That relaxed the cell's atoms again at its volume, to 0.003 eV/Å, and found its force constants by perturbation theory, at 500 eV and Γ. They were interpolated to 4×4×4 wavevectors, with the long-ranged forces of the Born charges. A mode's diffusivity sums its couplings to the others by the heat flux, and we gave that sum's delta function a Gaussian's standard deviation of 1.6 meV, which is four spacings of the lower half of the modes. The modes have Bose–Einstein statistics, and the structure is frozen at every temperature. Anharmonicity, the long free paths of sound waves, any electrons' heat and a film's interfaces are left out.", "known_error": "It usually reads low, and it failed its check on films. For about 55 bulk oxide glasses at room temperature, it gave a median 0.8 of the measured value, and 0.65 to 1.1 for eight in ten. About a quarter of those were measured as diffusivities, which we multiplied by our own heat capacities. For 19 oxide and nitride films the median was 0.8 too, but that range was 0.5 to 1.6, and it predicted the changes between one laboratory's films no better than assuming none. In–Zn and In–Ga–Zn oxides read 0.45 to 0.75, and no oxide of Hf or Zr could be checked. Other temperatures are nearly unchecked, and the cold values can be much lower still, as Si₃N₄'s was at 100 K.", "cautions": ["Some of these results are doubtful; see the notes after them."], "at_300_k_w_per_m_k": 1.23, "along_x_y_and_z_at_300_k_w_per_m_k": [1.3, 1.1, 1.28], "by_temperature_w_per_m_k": {"100 K": 0.469, "150 K": 0.745, "200 K": 0.954, "250 K": 1.11, "300 K": 1.23, "400 K": 1.38, "500 K": 1.48, "600 K": 1.54}, "notes_on_the_results": {"cautions": ["In this cell, halving or doubling the Gaussian changes the value at 100 K by 11%."]}}, "dielectric_response": {"method": "Perturbation theory in r²SCAN+rVV10 by our DFT code, on a shifted 2×2×2 mesh, with the ions' part from the harmonic modes at Γ. One soft mode can dominate that part in a cell.", "known_error": "These weren't themselves checked against measurements. In 356 oxide cells both constants were a median 2% above those of a method in VASP, whose static constant erred by about 25% against measured oxides. That one was 1.6 to 1.8 times too high for five of nine films with much La or Zr, and only 0.4 to 0.6 of the four highest measured constants, those of Nb₂O₅, SrTa₂O₆, LaLuO₃ and a bismuth borate.", "electronic_dielectric_constant": 3.72, "static_dielectric_constant": 9.31, "mean_born_charges_e": {"Mg": 2.14, "N": -2.36, "O": -2.06, "Si": 3.18}}, "run_times": ["r²SCAN+rVV10 relaxation, perturbation theory with a field and Allen–Feldman sums in our DFT code (101 atoms): 372 s on 16 vCPUs (Intel Xeon)."]}